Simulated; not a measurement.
{"formula": "Cs3InP2", "space_group": "P-1", "property": "orbital make-up of the electronic states", "method": {"name": "r²SCAN+rVV10, with Löwdin's projections of the states", "program": "our DFT code", "known_error": "In our tests on 61 crystals, our DFT code and VASP agreed within 0.05 eV on a centre and 1 point on a share nine times in ten, but another choice of orbitals often changes a share by 10 to 60% of itself, and typically moves a centre by 0.1 eV, or by 0.3 for an early metal's d and 0.7 for a metal's p."}, "notes": ["Our DFT code projects the states on free atoms' orbitals, made orthogonal by Löwdin's method, and our own script averages over energy, so counts and shares are approximate.", "A shell's centre is the mean energy of the middle 80% of its filled states, over all its element's atoms, and its marks are the means around their 10% and 90% points. Its count includes its share of the bonds, so a formally empty shell has one too.", "Energies are from the valence-band top, and states are counted down to −17 eV. A shell may have gaps between its marks, so its centre is a mean and needn't be a level. Weight in a distant band can pull a mark far out, and the centre too.", "The shares of the highest filled and the lowest empty state are means over any states that are degenerate with them. Those within 0.3 eV can differ, since a flatter band nearby can outweigh that state.", "The rest of the states lies in shells that aren't named, such as most elements' outer s, or in no orbital, as between the atoms. At the lowest empty state it is so large that the named shells are a poor description. Most metals' empty p shells aren't projected on, so their neighbours' counts and shares take in part of that weight.", "The empty d shell of Cs isn't projected on, so the other atoms' shares take in part of that weight.", "These states are calculated without spin–orbit coupling, which would split Cs 5p and In 5p."], "caution": "The crystal's structure or ground state is in some doubt; see the notes after the results.", "structure": {"cell": {"a": 9.591, "b": 12.799, "c": 15.792, "alpha": 81.33, "beta": 81.81, "gamma": 70.79}, "sites": [["Cs", "2i", 0.0179, 0.1354, 0.4597], ["Cs", "2i", 0.0368, 0.1495, 0.9099], ["Cs", "2i", 0.0816, 0.5172, 0.1914], ["Cs", "2i", 0.1, 0.168, 0.1848], ["Cs", "2i", 0.2404, 0.2758, 0.6441], ["Cs", "2i", 0.2532, 0.8331, 0.265], ["Cs", "2i", 0.2674, 0.8165, 0.885], ["Cs", "2i", 0.2892, 0.5449, 0.7551], ["Cs", "2i", 0.3531, 0.2649, 0.3257], ["Cs", "2i", 0.3878, 0.6662, 0.5178], ["Cs", "2i", 0.4256, 0.5996, 0.0852], ["Cs", "2i", 0.4584, 0.0156, 0.7985], ["In", "2i", 0.1385, 0.5257, 0.4375], ["In", "2i", 0.1679, 0.3958, 0.9874], ["In", "2i", 0.3621, 0.9891, 0.5734], ["In", "2i", 0.4199, 0.1459, 0.9906], ["P", "2i", 0.037, 0.5797, 0.588], ["P", "2i", 0.103, 0.613, 0.9618], ["P", "2i", 0.1523, 0.9892, 0.6806], ["P", "2i", 0.3061, 0.2837, 0.8573], ["P", "2i", 0.3041, 0.9788, 0.0396], ["P", "2i", 0.3499, 0.5448, 0.3398], ["P", "2i", 0.3643, 0.2956, 0.0994], ["P", "2i", 0.4053, 0.9521, 0.417]], "relaxed_in": "r²SCAN+rVV10", "starting_structure": "a calculated one from the Materials Project"}, "values": {"filled_shells": {"Cs 5p": {"electrons_per_atom": 5.9, "centre_eV": -9.68, "lower_mark_eV": -10.4, "upper_mark_eV": -8.9}, "In 5s": {"electrons_per_atom": 1.1, "centre_eV": -5.63, "lower_mark_eV": -10.5, "upper_mark_eV": -3.7}, "In 5p": {"electrons_per_atom": 1.9, "centre_eV": null, "lower_mark_eV": null, "upper_mark_eV": -1.1}, "P 3p": {"electrons_per_atom": 4.3, "centre_eV": -1.25, "lower_mark_eV": -3.8, "upper_mark_eV": -0.3}}, "shares_within_0.3_eV_of_the_valence_band_top_percent": {"P 3p": 88, "In 5p": 1, "the rest": 11}, "shares_within_0.3_eV_of_the_conduction_band_bottom_percent": {"In 5p": 45, "P 3p": 17, "In 5s": 1, "the rest": 37}, "shares_of_the_highest_filled_state_percent": {"P 3p": 89, "the rest": 10}, "shares_of_the_lowest_empty_state_percent": {"P 3p": 7, "In 5p": 2, "In 5s": 2, "the rest": 90}}, "ground_state": {"method": "r²SCAN+rVV10", "program": "our DFT code", "energy_above_hull_meV_per_atom": 0, "magnetic_order": "none"}, "notes_on_the_results": {"notes": ["Part of In 5p lies far down, among the s bands, which pull its lower mark down to −10.1 eV, and can pull its centre too, which comes out at −4.14 eV, so neither is given as a value.", "The highest energy at which Cs 5p holds most of the states is −8.84 eV, with no empty range between that and the next filled states.", "The remaining notes are on the crystal's structure and ground state.", "At its size, the gap in r²SCAN+rVV10 is typically 20 to 40% too narrow, by our tests, and can be under half the real one."]}, "run_times": {"this_property": ["Our DFT code, r²SCAN+rVV10 single point with density of states (48 atoms, 3×3×3 k-mesh, 120-point k-mesh for the density of states): 9.2 min on 16 vCPUs (AMD EPYC)."]}}